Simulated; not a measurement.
{"title": "The residual resistivity of Al (fcc) with Ni on sites of Al, 2.9 for each 100 of all its sites", "composition, at.%": {"Al": 97.1, "Ni": 2.9}, "the perfect crystal": "Al (fcc), Fm-3m (225)", "series": ["The residual resistivity of Al (fcc) with Ni on sites of Al", "The residual resistivity of Al (fcc) with defects, about 3 for each 100 of all the crystal's sites", "The residual resistivity of metals with Ni on sites of the host, about 3 for each 100 of all the crystal's sites"], "method": "The Kubo–Greenwood formula, summed by our own script on the levels and velocities of plane-wave PAW DFT in VASP 6.6.1, in r²SCAN, PBEsol and LDA, all on structures that PBEsol relaxed at 400 eV on 2×2×2 k-points. Each method has one self-consistent run on each cell, on 8 other inequivalent k-points, at 400 eV, with a Gaussian smearing of 0.1 eV and the PBE PAW datasets Al and Ni. These cells have no spin, since PBEsol, begun with parallel moments, had kept none over 0.15 μB by the end of its relaxation, though its iterations can lose weak ones. A periodic cell conducts perfectly by itself, so each one's conductivity, as a mean over directions, was summed with an added scattering rate η of 0.1 to 0.5 eV (a Lorentzian's half width), and fitted to 1/(ρ + aη) + cη. The result is the cells' mean ρ, and the extrapolation is our own. The atoms are at rest, so it leaves out phonons, as well as grain boundaries, surfaces, spin–orbit coupling and localisation beyond the cell.", "structures found by": "Three supercells of different shapes each had 208 Al sites. In each, 6 random Al atoms were replaced by Ni. Each cell was shaken and relaxed on the learned potential PET-MAD, and PBEsol then relaxed its atoms and its cell. The disorder is frozen in, and wasn't annealed. We didn't calculate whether the crystal would hold so much, or would hold it in this form, so a real film may instead have other defects, clusters or a second phase.", "our tests": "We compared about 680 of our results with about 3 defects for each 100 sites, in PBEsol, with the dilute limit by another method and program, which they needn't match exactly. In hosts with ample carriers, about 530 defects with no spin gave a median of 0.99 times that limit, with four fifths between 0.78 and 1.22 times, and all between 0.3 and 2.5. Another 70 weak scatterers, whose limit is under 5 µΩ·cm, gave 0.8 to 2.3 times, and 34 that were run with spin 0.2 to 1.9. In semimetals and other hosts with few carriers, 46 gave 0.1 to 3.3 times. That leaves out the cases that we call unresolved and ten whose guests lay in another place, and no larger amount was compared. The functionals share these errors, so their spread is no bound on them.", "lab check": "This method narrowly passed its lab check on crystals. r²SCAN (or PBEsol, for three with moments) was off by a factor of 1.32 on average, where our limit for passing is 1.35, against the measured residual resistivities of 21 crystals with 2 to 26% of vacancies or solutes. It gave 0.6 to 1.3 times the measured value, but 3.5 times for one nitride whose perfect crystal is unstable. It put in the right order all ten pairs that differ only in amount, and whose measured values differ by over 20%. None had interstitials or exchanged atoms, and none was of NiAl, TiN, Ru, Mo, Rh or Ir.", "results": {"r²SCAN": {"the residual resistivity, in µΩ·cm": 4.6, "the same from each cell alone, µΩ·cm": [5.1, 4.6, 4.2], "the same from η of 0.2 to 0.6 eV, µΩ·cm": 5.2, "the same for the perfect crystal, which should give zero, µΩ·cm": 0.0, "states at the Fermi level, per eV and atom": 0.36, "the perfect crystal's states there": 0.41}, "PBEsol": {"the residual resistivity, in µΩ·cm": 4.4, "the same from each cell alone, µΩ·cm": [4.9, 4.4, 4.0], "the same from η of 0.2 to 0.6 eV, µΩ·cm": 5.0, "the same for the perfect crystal, which should give zero, µΩ·cm": 0.1, "states at the Fermi level, per eV and atom": 0.4, "the perfect crystal's states there": 0.43}, "LDA": {"the residual resistivity, in µΩ·cm": 4.3, "the same from each cell alone, µΩ·cm": [4.8, 4.2, 3.8], "the same from η of 0.2 to 0.6 eV, µΩ·cm": 4.9, "the same for the perfect crystal, which should give zero, µΩ·cm": 0.1, "states at the Fermi level, per eV and atom": 0.41, "the perfect crystal's states there": 0.42}}, "the methods' range, as % of their mean": 7, "the resistivity over the number of defects for each 100 of all the sites, µΩ·cm": {"r²SCAN": 1.6, "PBEsol": 1.5, "LDA": 1.5}, "each element's rough share of the states at the Fermi level within the atoms' spheres, in r²SCAN, %": {"Al": 82, "Ni": 18}, "the relaxed cells, in PBEsol": {"density, g/cm³": 2.91, "the perfect crystal's density, g/cm³": 2.76, "swelling over the perfect crystal with as many sites, % by volume (unsure by 0.5 points or more)": -1.9, "the largest principal strain of any cell against the perfect crystal, at equal volumes, % (unsure by up to 2 points)": 0.8, "rms move of the atoms from their sites, Å": 0.07, "shortest and typical distance from an atom of the first element to the nearest of the second, Å": {"Ni–Ni": [2.99, 4.31], "Ni–Al": [2.61, 2.68], "Al–Al": [2.62, 2.8]}}, "the first cell": {"vectors, Å": [[3.983, -9.982, 10.039], [3.964, -7.97, -12.024], [13.927, 5.992, 0.008]], "atoms, Å": [["Al", 17.89, -4.02, -10.04], ["Al", 17.87, -5.95, -8.09], ["Al", 17.89, -7.96, -6.03], ["Al", 15.91, -11.96, -4.0], ["Al", 17.9, -9.98, -3.99], ["Al", 19.89, -7.99, -4.01], ["Al", 15.91, -14.06, -2.03], ["Al", 17.9, -12.03, -1.98], ["Al", 19.9, -9.99, -1.98], ["Al", 11.86, -6.02, -10.03], ["Al", 13.95, -4.07, -10.04], ["Al", 15.92, -1.99, -10.03], ["Al", 9.88, -9.95, -8.08], ["Al", 11.91, -7.97, -8.05], ["Al", 13.96, -5.97, -8.07], ["Al", 15.92, -4.03, -8.09], ["Al", 9.92, -11.95, -6.03], ["Al", 11.92, -9.97, -6.03], ["Al", 13.92, -7.96, -6.04], ["Al", 15.91, -5.98, -6.0], ["Al", 17.88, -3.98, -6.04], ["Al", 9.94, -13.97, -3.98], ["Al", 11.94, -11.97, -4.0], ["Al", 13.92, -9.97, -4.01], ["Al", 15.91, -7.98, -4.0], ["Al", 17.9, -5.98, -4.0], ["Al", 9.99, -16.03, -1.99], ["Al", 11.94, -13.94, -2.0], ["Al", 13.94, -11.98, -2.01], ["Al", 15.92, -9.98, -1.99], ["Al", 17.91, -7.99, -1.99], ["Al", 15.92, -12.0, 0.01], ["Al", 17.9, -9.99, 0.02], ["Al", 19.9, -7.99, 0.03], ["Al", 6.16, -8.07, -10.11], ["Al", 7.95, -5.99, -10.09], ["Al", 9.93, -4.0, -10.05], ["Al", 6.0, -9.96, -8.09], ["Al", 7.95, -8.03, -8.04], ["Al", 9.9, -6.01, -8.05], ["Al", 11.94, -4.0, -8.03], ["Al", 13.95, -2.01, -8.01], ["Al", 15.92, 0.0, -8.02], ["Al", 5.96, -11.95, -6.05], ["Al", 7.94, -9.96, -5.99], ["Al", 9.93, -7.98, -6.03], ["Al", 11.93, -5.97, -6.02], ["Al", 13.94, -3.97, -6.02], ["Al", 15.92, -1.94, -5.97], ["Al", 7.94, -11.97, -4.01], ["Al", 9.94, -9.97, -4.0], ["Al", 11.93, -7.97, -4.0], ["Al", 13.91, -5.97, -4.0], ["Al", 15.91, -3.98, -4.01], ["Al", 7.96, -13.98, -1.99], ["Al", 9.94, -11.96, -1.99], ["Al", 11.94, -9.97, -1.99], ["Al", 13.92, -7.98, -1.99], ["Al", 15.91, -5.97, -1.99], ["Al", 17.89, -3.97, -2.0], ["Al", 8.01, -16.01, 0.0], ["Al", 9.96, -13.98, 0.01], ["Al", 11.94, -11.97, 0.02], ["Al", 13.93, -9.98, 0.03], ["Al", 15.92, -7.98, 0.03], ["Al", 17.9, -5.98, 0.03], ["Al", 13.92, -11.97, 2.04], ["Al", 15.92, -9.99, 2.05], ["Al", 17.91, -8.0, 2.06], ["Al", 3.99, -8.0, -8.05], ["Al", 5.98, -6.02, -8.04], ["Al", 7.95, -3.98, -8.01], ["Al", 5.95, -7.97, -6.02], ["Al", 7.95, -5.97, -6.01], ["Al", 9.94, -3.97, -6.0], ["Al", 11.95, -1.97, -5.99], ["Al", 13.98, 0.02, -5.94], ["Al", 5.94, -9.95, -4.01], ["Al", 7.95, -7.96, -4.0], ["Al", 9.95, -5.96, -4.01], ["Al", 11.94, -3.94, -3.99], ["Al", 13.98, -1.91, -3.99], ["Al", 5.96, -11.97, -1.99], ["Al", 7.94, -9.97, -1.99], ["Al", 9.94, -7.96, -1.99], ["Al", 11.93, -5.96, -1.98], ["Al", 13.93, -3.95, -2.0], ["Al", 15.9, -1.94, -2.04], ["Al", 7.95, -11.98, 0.02], ["Al", 9.94, -9.96, 0.02], ["Al", 11.93, -7.97, 0.03], ["Al", 13.92, -5.97, 0.02], ["Al", 15.9, -3.96, 0.01], ["Al", 7.95, -14.0, 2.03], ["Al", 9.94, -11.98, 2.03], ["Al", 11.93, -9.97, 2.04], ["Al", 13.93, -7.97, 2.04], ["Al", 15.92, -5.98, 2.04], ["Al", 17.9, -3.98, 2.04], ["Al", 13.89, -9.97, 4.08], ["Al", 15.93, -7.99, 4.07], ["Al", 17.93, -6.0, 4.07], ["Al", 3.93, -5.98, -5.94], ["Al", 5.93, -3.99, -5.98], ["Al", 7.94, -1.98, -5.97], ["Al", 3.91, -7.92, -4.01], ["Al", 5.96, -5.95, -3.98], ["Al", 7.92, -3.96, -3.98], ["Al", 9.91, -1.96, -3.96], ["Al", 11.9, 0.02, -3.98], ["Al", 14.02, 1.96, -3.97], ["Al", 5.94, -7.96, -2.0], ["Al", 7.94, -5.95, -1.99], ["Al", 9.93, -3.96, -1.98], ["Al", 11.94, -1.93, -1.98], ["Al", 14.0, 0.04, -2.03], ["Al", 5.96, -9.97, 0.02], ["Al", 7.95, -7.97, 0.01], ["Al", 9.92, -5.96, 0.03], ["Al", 11.93, -3.96, 0.02], ["Al", 13.92, -1.94, 0.02], ["Al", 15.91, 0.04, 0.04], ["Al", 5.96, -11.99, 2.03], ["Al", 7.96, -9.98, 2.03], ["Al", 9.93, -7.96, 2.03], ["Al", 11.93, -5.97, 2.03], ["Al", 13.93, -3.98, 2.03], ["Al", 15.9, -1.97, 2.03], ["Al", 7.94, -11.99, 4.02], ["Al", 9.95, -9.97, 4.07], ["Al", 11.92, -7.98, 4.04], ["Al", 13.92, -5.99, 4.06], ["Al", 15.92, -3.99, 4.05], ["Al", 13.86, -7.99, 6.11], ["Al", 15.92, -6.02, 6.07], ["Al", 17.95, -4.01, 6.08], ["Al", 2.0, -4.03, -5.93], ["Al", 3.92, -4.0, -3.96], ["Al", 5.89, -1.99, -3.93], ["Al", 7.9, 0.04, -3.87], ["Al", 3.9, -6.0, -2.07], ["Al", 5.86, -3.92, -1.98], ["Al", 7.89, -1.98, -1.94], ["Al", 9.89, 0.08, -1.97], ["Al", 11.98, 1.99, -2.01], ["Al", 13.97, 3.98, -1.95], ["Al", 3.96, -7.97, -0.01], ["Al", 5.94, -5.96, 0.0], ["Al", 7.87, -3.92, 0.01], ["Al", 9.94, -1.93, 0.01], ["Al", 11.95, 0.11, 0.06], ["Al", 13.97, 2.04, 0.05], ["Al", 5.97, -7.98, 2.03], ["Al", 7.93, -5.95, 2.02], ["Al", 9.93, -3.97, 2.02], ["Al", 11.94, -1.99, 2.02], ["Al", 13.88, 0.09, 2.01], ["Al", 5.98, -9.98, 4.05], ["Al", 7.97, -7.98, 4.05], ["Al", 9.95, -5.99, 4.06], ["Al", 11.94, -3.99, 4.03], ["Al", 13.92, -1.98, 4.02], ["Al", 15.91, 0.04, 3.98], ["Al", 6.04, -11.95, 6.11], ["Al", 7.97, -10.01, 6.05], ["Al", 9.97, -8.02, 6.15], ["Al", 11.92, -6.05, 6.1], ["Al", 13.93, -4.02, 6.05], ["Al", 15.92, -2.0, 6.03], ["Al", 13.89, -6.07, 8.06], ["Al", 15.93, -4.04, 8.07], ["Al", 2.05, -3.95, -1.99], ["Al", 5.8, -0.05, -1.93], ["Al", 3.97, -4.04, -0.04], ["Al", 5.56, -1.9, -0.03], ["Al", 7.91, 0.05, -0.07], ["Al", 9.93, 1.99, 0.0], ["Al", 11.94, 3.88, 0.07], ["Al", 3.98, -6.0, 2.02], ["Al", 5.88, -3.88, 1.96], ["Al", 7.91, -1.93, 1.95], ["Al", 9.99, 0.09, 1.98], ["Al", 3.98, -7.98, 4.04], ["Al", 5.96, -5.96, 4.01], ["Al", 7.93, -3.96, 3.99], ["Al", 9.95, -1.97, 3.98], ["Al", 11.94, 0.06, 3.94], ["Al", 6.0, -8.01, 6.06], ["Al", 7.98, -5.99, 6.04], ["Al", 9.96, -4.01, 6.02], ["Al", 11.94, -1.99, 6.01], ["Al", 6.17, -10.07, 8.12], ["Al", 7.94, -8.0, 8.08], ["Al", 10.0, -6.06, 8.05], ["Al", 2.39, -1.91, -0.01], ["Al", 5.96, 1.94, -0.06], ["Al", 2.1, -3.88, 1.95], ["Al", 5.79, -0.07, 1.89], ["Al", 3.98, -3.94, 3.96], ["Al", 3.98, -6.0, 6.02], ["Al", 4.03, -8.04, 8.06], ["Al", 0.07, -0.09, 0.02], ["Ni", 15.91, 0.07, -3.97], ["Ni", 11.89, -8.02, 8.06], ["Ni", 3.95, -2.1, -2.11], ["Ni", 11.92, 2.0, 2.06], ["Ni", 4.01, 0.2, -0.01], ["Ni", 4.0, -2.03, 2.1]]}, "run_times": ["relaxations with the learned potential PET-MAD, and not DFT, 4 runs (208 atoms): 49 to 73 s each on 4 vCPUs (AMD EPYC).", "PBEsol test for moments, in VASP, 3 runs (208 atoms): 732 to 958 s each on 32 vCPUs (AMD EPYC, Intel Xeon).", "PBEsol relaxation, in VASP, 4 runs (208 atoms): 243 to 1,292 s each on 32 vCPUs (AMD EPYC, Intel Xeon).", "r²SCAN single point with optical matrix elements, in VASP, 6 runs (208 atoms): 614 to 5,975 s each on 32 vCPUs (AMD EPYC).", "PBEsol single point with optical matrix elements, in VASP, 6 runs (208 atoms): 307 to 1,501 s each on 32 vCPUs (AMD EPYC, Intel Xeon).", "LDA single point with optical matrix elements, in VASP, 6 runs (208 atoms): 200 to 1,136 s each on 32 vCPUs (AMD EPYC, Intel Xeon)."]}